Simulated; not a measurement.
{"step": "Mo(PhMe)* → Mo(cyclo[C(CH2)CHCHCHCHCH])* + H*", "abbreviations": {"PhMe": "toluene, C7H8"}, "face": "Mo(110)", "about": "Part of a network of reactions for the thermal atomic layer deposition of Mo on itself. The slab was cut from the crystal at rev-vdW-DF2's lattice (a = 3.149 Å), and is 6.7 Å thick, with its lowest 50% of atoms held. In rev-vdW-DF2's tests of this slab with Cl, CO and an adatom, a finer k-mesh than the energies' moved an energy of adsorption by up to 0.03 eV (1.5%), a wider cell (where the site was the same) by 0.02 eV (0.8%), and more held layers by 0.02 eV (0.9%), where the percentages are of those energies' mean size. ", "method": "Plane-wave PAW DFT in our DFT code. rev-vdW-DF2 made the structures and vibrations, from starts that learned potentials proposed, and r²SCAN+rVV10, optB88-vdW and RPBE are single points on those structures. optB88-vdW is close kin to rev-vdW-DF2, so their agreement shows little, and RPBE has no dispersion, so it binds large fragments too weakly. A star marks what is adsorbed. Each fragment is alone in its cell on a clean face, where a film that grows is crowded and rough. Energies are electronic, with no zero-point energy unless they say so. The slab is Mo64, with its lowest 32 atoms held, in a cell of 1.12 nm² by 25 Å, with a dipole correction. Its k-mesh is 2×2 shifted for structures and 3×3 for energies, which are extrapolated from a Gaussian smearing of 0.2 eV. Each energy had a search for lower electronic states. rev-vdW-DF2's also tested for a magnet, and the other methods have spin only where it found one. Wavenumbers are with the slab held still, so by the reduced mass the stretch of a bond to one of its atoms is too low, by up to about half where that atom is much the lighter. Reactants and products are each at their lowest found, and apart, from runs that aren't among those timed here. Atoms count as bonded within 1.22 times the sum of their covalent radii plus 0.1 Å, and hollows of different stacking aren't told apart.", "search": "The learned potential PET-MAD began 18 scans and 40 guesses with the bonds half made, and refined the lowest, which it also tried at 24 other places. Another learned potential climbed from 32 copies of the lowest tops. DFT tried 2 of the lowest paths, and a lower one may exist. Moves between sites and conformers are taken to be faster than the step. One calculator jumped between all these structures, which is the likely cause of any warning on its trajectory's energy.", "known_errors": ["Against 15 barriers of small molecules on Ru, Rh, Ir and NiAl, derived from measurements (three are those of functionals that match molecular beams, one of them RPBE), the mean absolute error was 0.41 eV (46% of the mean size) in rev-vdW-DF2, 0.50 (55%) in r²SCAN+rVV10, 0.35 (39%) in optB88-vdW and 0.16 (18%) in RPBE. On average rev-vdW-DF2 put the 7 from the gas 0.56 eV (77%) too low, the 5 splittings on the surface 0.29 eV (31%) too low and the 3 recombinations 0.28 eV (22%) too high. In rev-vdW-DF2, 29 differences between them of over 0.2 eV (0.87 on average) were 58% off, and 86% had the right sign. So rev-vdW-DF2 missed our pass mark (0.2 eV and 25%, with differences under 50% off and 85% right in sign). RPBE met it. Trends between faces are barely tested. No measured case had a halogen, a precursor or a large ligand, or was on Mo or a silicide.", "In all 26 whole reactions that were checked against tabulated enthalpies (of metal halides, carbonyls and RuO₄), all four methods put the way from the gaseous precursor to the film too far uphill, by a mean 1.6 to 1.9 eV a molecule (47% to 57% of the mean size). Their spread doesn't show this error, and how it's shared among the steps is unknown.", "A random 162 steps were searched again on PET-MAD alone, about three times as hard and from another seed. In rev-vdW-DF2 its top was over 0.1 eV lower (about 14% of a typical barrier) in 24, and that much higher in 11. Only 10 of the lower ones were converged saddles that lead to the products, and those were at most 0.5 eV lower.", "As a test of the program alone, VASP made r²SCAN+rVV10 single points on the same structures for 1099 steps of smaller fragments without spin. Its barriers differed from our DFT code's by a mean 0.004 eV (0.6% of their mean size), and by at most 0.03."], "outcome": "The top is a saddle that was converged on DFT's forces, with a negative curvature along its mode. DFT relaxations from its two sides gave the structures before and after it. Those could stop at 0.05 eV/Å, so either may be a shelf and no true minimum.", "top_above_the_reactants_eV": {"rev-vdW-DF2": 0.44, "r²SCAN+rVV10": 0.47, "optB88-vdW": 0.5, "RPBE": 0.52, "range": "0.08 eV, 17% of their mean size (0.06 eV without RPBE)"}, "reaction_energy_eV": {"rev-vdW-DF2": -0.74, "r²SCAN+rVV10": -0.88, "optB88-vdW": -0.65, "RPBE": -0.58, "range": "0.30 eV, 42% of their mean size (0.23 eV without RPBE)", "signs": "agree"}, "rates": {"about": "By transition-state theory, at kT/h over the highest in free energy of the top and the two sides, with no tunnelling, diffusion or count of equivalent paths. Where two fragments meet, a constant is per site, and is to be multiplied by both coverages. The adsorbate's atoms vibrate harmonically on a rigid slab, with imaginary modes and those under 50 cm⁻¹ raised to that, which understates the entropy of what is loosely bound.", "°C": [200, 300, 400], "forward": {"rev-vdW-DF2_zero_point_change_to_the_top_eV": -0.14, "rev-vdW-DF2_prefactor_over_the_top_at_300_°C_per_s": "3.8e+12", "log10_rate_constant_per_s": {"rev-vdW-DF2": [9.3, 9.9, 10.4], "r²SCAN+rVV10": [9.0, 9.7, 10.1], "optB88-vdW": [8.7, 9.4, 9.9], "RPBE": [8.5, 9.2, 9.8], "range": [0.8, 0.7, 0.6], "range_without_RPBE": [0.6, 0.5, 0.5]}}, "backward": {"rev-vdW-DF2_zero_point_change_to_the_top_eV": -0.01, "rev-vdW-DF2_prefactor_over_the_top_at_300_°C_per_s": "1.7e+13", "log10_rate_constant_per_s": {"rev-vdW-DF2": [0.7, 2.9, 4.5], "r²SCAN+rVV10": [-1.1, 1.4, 3.2], "optB88-vdW": [1.0, 3.2, 4.8], "RPBE": [1.5, 3.6, 5.1], "range": [2.6, 2.2, 1.9], "range_without_RPBE": [2.1, 1.8, 1.6]}}}, "in_rev-vdW-DF2": {"apart": {"Mo(PhMe)*": "Mo to 4 Mo; C to 1 Mo (×4); C to 2 Mo (×2)", "Mo(cyclo[C(CH2)CHCHCHCHCH])*": "Mo to 4 Mo; C to 2 Mo (×4); C to 1 Mo (×3)", "H*": "H to 3 Mo"}, "along_the_path": {"before": {"eV_against_the_top_on_the_structures_mesh": -0.42, "parting_C2–H4_Å": 1.13, "bonded": "Mo to 4 Mo; C to 1 Mo (×4); C to 2 Mo (×2)"}, "top": {"eV_against_the_top_on_the_structures_mesh": 0.0, "parting_C2–H4_Å": 1.5, "bonded": "Mo to 4 Mo; C to 1 Mo (×5); H to 1 Mo; C to 2 Mo (×2)"}, "after": {"eV_against_the_top_on_the_structures_mesh": -0.93, "parting_C2–H4_Å": 2.63, "bonded": "Mo to 4 Mo; C to 1 Mo (×5); H to 3 Mo; C to 2 Mo (×2)"}}, "at_the_top": {"bonds_to_the_slab_Å": {"Mo1–Mo(s)": [2.38, 2.39, 2.77, 2.92], "C2–Mo(s)": [2.42], "H4–Mo(s)": [1.81], "C6–Mo(s)": [2.55], "C7–Mo(s)": [2.2], "C9–Mo(s)": [2.52, 2.53], "C11–Mo(s)": [2.25], "C13–Mo(s)": [2.47, 2.49], "C15–Mo(s)": [2.2]}, "own_bonds_Å": {"C2–C6": 1.48, "Mo1–C7": 2.46, "C6–C7": 1.48, "Mo1–H8": 2.11, "C7–C9": 1.48, "C9–C11": 1.44, "C11–C13": 1.46, "C6–C15": 1.45, "C13–C15": 1.46}, "bader_charge_e": -1.29, "bader_charges_e": {"Mo1": 0.05, "C2": -0.15, "C6": -0.13, "C7": -0.27, "C9": -0.19, "C11": -0.18, "C13": -0.24, "C15": -0.18}, "work_function_eV": {"clean": 4.84, "with_it": 3.87}, "d_band_centre_of_the_bonded_atoms_when_clean_eV": -0.21, "largest_move_of_a_slab_atom_Å": 0.15, "wavenumbers_cm-1": "1096i 92 118 127 150 178 226 249 262 270 286 352 447 479 511 525 551 607 654 689 737 791 813 846 885 911 925 1021 1060 1070 1080 1095 1125 1208 1265 1297 1326 1344 1370 1395 1735 2514 2840 2941 3027 3038 3052 3054", "structure_Å": "Mo1 0.00 0.00 1.84; C2 -0.28 3.62 2.51; H3 -0.32 4.65 2.90; H4 0.95 3.65 1.66; H5 0.31 2.98 3.18; C6 -1.62 3.06 2.23; C7 -1.81 1.59 2.32; H8 -1.19 1.13 3.16; C9 -3.19 1.05 2.26; H10 -3.31 0.04 2.66; C11 -4.34 1.91 2.26; H12 -5.24 1.58 2.79; C13 -4.11 3.34 2.06; H14 -4.96 4.01 2.33; C15 -2.79 3.91 2.27; H16 -2.69 4.91 2.70; Mo(s) 1.89 -1.34 0.05; Mo(s) 0.95 1.23 0.03; Mo(s) -0.87 -1.32 0.05; Mo(s) -1.81 1.25 0.15; Mo(s) 0.02 3.85 0.12; Mo(s) -2.73 3.87 0.08; Mo(s) -4.47 1.26 0.10; Mo(s) -5.46 3.90 0.04"}}, "doubts": ["Some of these results are doubtful; see the notes after them."], "notes_on_the_results": {"doubts": ["Mo(PhMe)* has a ring that lies on the slab, and holds its Mo by only one carbon, so it's well on the way to splitting.", "Mo(cyclo[C(CH2)CHCHCHCHCH])* has a ring that lies on the slab, and holds its Mo by only one carbon, so it's well on the way to splitting."]}, "run_times": ["a search for a fragment's poses with the learned potential PET-MAD (80 atoms): 524 s on 16 vCPUs (AMD EPYC).", "a search for a step's saddles with the learned potential PET-MAD (80 atoms): 709 s on 16 vCPUs (AMD EPYC).", "rev-vdW-DF2 search for a saddle and its ends in our DFT code, with the learned potential PET-MAD choosing the steps (80 atoms): 1,042 s on 16 vCPUs (AMD EPYC).", "rev-vdW-DF2 relaxation of a slab in our DFT code (64 atoms): 29 s on 16 vCPUs (AMD EPYC).", "rev-vdW-DF2 single point on a slab in our DFT code, with a search for lower electronic states, 3 runs (64 to 80 atoms): 20 to 401 s each on 16 vCPUs (AMD EPYC).", "r²SCAN+rVV10 single point on a slab in our DFT code, with a search for lower electronic states, 2 runs (64 to 80 atoms): 166 to 255 s each on 16 vCPUs (AMD EPYC).", "optB88-vdW single point on a slab in our DFT code, with a search for lower electronic states, 2 runs (64 to 80 atoms): 41 to 86 s each on 16 vCPUs (AMD EPYC).", "RPBE single point on a slab in our DFT code, with a search for lower electronic states, 2 runs (64 to 80 atoms): 45 to 65 s each on 16 vCPUs (AMD EPYC).", "searches for saddles and their ends with a learned potential, and not DFT (80 atoms): 5 s on one shared H100.", "rev-vdW-DF2 force constants of an adsorbate by finite differences in our DFT code, 3 runs (80 atoms): 615 to 684 s each on 16 vCPUs (AMD EPYC)."]}